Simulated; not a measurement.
{"formula": "C17H18Br2N2O", "space_group": "C2/c", "property": "refractive index and optical absorption", "method": {"name": "r²SCAN+rVV10 by independent particles, moved to HSE06's gap, without excitons, local fields, phonons or spin–orbit coupling", "program": "dft", "known_error": "In our tests on three crystals of molecules or rare-gas atoms the refractive index was 6 to 9% too high, partly because their relaxed cells are denser than the measured ones."}, "notes": ["Local fields, which are strong in a molecule or a molecular ion, would lower the index most along its bonds, and can halve the birefringence, though they hardly changed a carbonate's.", "The onsets rest on HSE06's gap, which is too narrow in such crystals, and leave out excitons, which lower a real edge and so take back much of that error, or reverse it. In our two tests, that gap lay 0.3 and 0.4 eV above the measured edge of absorption.", "The remaining notes are on the crystal's structure and ground state.", "In a crystal of molecules, the gap in r²SCAN+rVV10 was typically 35 to 45% narrower than by G₀W₀ in our tests."], "caution": "Some of these results are doubtful; see the notes after them.", "structure": {"cell": {"a": 18.225, "b": 8.044, "c": 13.8, "beta": 129.15}, "sites": [["C", "4e", 0, 0.2302, 0.25], ["C", "8f", 0.0472, 0.3195, 0.2092], ["C", "8f", 0.0584, 0.231, 0.1318], ["C", "8f", 0.0813, 0.4825, 0.241], ["C", "8f", 0.0978, 0.3032, 0.0839], ["C", "8f", 0.1249, 0.4478, 0.6973], ["C", "8f", 0.1345, 0.467, 0.1165], ["C", "8f", 0.1828, 0.2777, 0.5758], ["C", "8f", 0.2507, 0.0381, 0.9219], ["H", "8f", 0.0309, 0.1054, 0.1053], ["H", "8f", 0.0771, 0.4459, 0.8038], ["H", "8f", 0.121, 0.2194, 0.5566], ["H", "8f", 0.1528, 0.3229, 0.7262], ["H", "8f", 0.1816, -0.01, 0.8408], ["H", "8f", 0.1871, 0.2372, 0.504], ["H", "8f", 0.2467, 0.2348, 0.6667], ["H", "8f", 0.2584, -0.0136, 0.5057], ["H", "8f", 0.2483, 0.3283, 0.088], ["O", "4e", 0, 0.0764, 0.25], ["N", "8f", 0.1732, 0.4572, 0.5684], ["Br", "8f", 0.0856, 0.1779, 0.9571]], "relaxed_in": "r²SCAN+rVV10", "starting_structure": "a measured one from the Crystallography Open Database"}, "values": {"refractive_index_at_long_wavelengths": 1.89, "electronic_permittivity": 3.58, "refractive_index_at_589_nm": 2.02, "refractive_index_at_589_nm_by_polarisation": {"at 64° from a": 1.64, "along b": 1.99, "at 25° from c": 2.38}, "birefringence_at_long_wavelengths": 0.527, "birefringence_at_589_nm": 0.74, "abbe_number": 6.2, "onset_of_direct_absorption_at_1_per_μm_eV": 2.97, "onset_above_band_gap_eV": 0.06, "onset_of_direct_absorption_at_10_per_μm_eV": 3.08, "direct_absorption_at_589_nm_per_μm": 0, "efficiency_of_an_ideal_solar_cell_0.5_μm_thick_by_direct_absorption_percent": 4.6}, "ground_state": {"method": "r²SCAN+rVV10", "program": "dft", "energy_above_hull_meV_per_atom": 261, "magnetic_order": "none"}, "notes_on_the_results": {"notes": ["Every transition is moved up by 0.74 eV, which makes the least direct gap 2.94 eV, as in HSE06. The band gap in HSE06 is 2.90 eV, and without phonons nothing is absorbed between the two.", "The transition across r²SCAN+rVV10's least direct gap, at Γ, is forbidden or nearly so: its Kane energy 2|p|²/m is under 0.01 eV. The first transition at that point whose mean Kane energy is 1 eV or more lies 0.27 eV higher.", "Some polarisation reaches 1 per μm at 2.96 eV, but from 3.81 to 4.02 eV none does, and only at 4.11 eV do they all. The first polarisation lies along b and the last at 58° from c, 90° apart. In between, the strongest absorption falls back to 0.00 per μm, at 3.92 eV.", "Up to 10 eV, the mean ε₂, smoothed by 0.1 eV, has 6 peaks, of which the lowest in energy and the most prominent are 6.3 at 3.3 eV, 1.7 at 4.6 eV, 3.0 at 5.7 eV and 2.1 at 6.6 eV.", "Sunlight (AM1.5G) offers 2.4 mA/cm² above the band gap of 2.90 eV, of which a film 500 nm thick on a mirror, with no reflection at its front, absorbs 1.9. With only the radiative loss of a perfect absorber with that gap, a film's efficiency would be 4.6%.", "A weaker band lies below the main absorption, and the onset at 1 per μm may be either's.", "The remaining notes are on the crystal's structure and ground state.", "Its volume ends 8% smaller than in the measured structure from which it began. The calculation leaves out thermal and zero-point expansion."]}, "run_times": {"this_property": ["HSE06 single point with band energies (80 atoms, 18 k-points, bands at 6 k-points): 76 s on 32 vCPUs (Intel Xeon).", "r²SCAN+rVV10 single point with independent-particle optics (80 atoms, 24 k-points, 12-point k-mesh for the optics, 307 bands, k·p interpolation between the k-points): 3.0 min on 16 vCPUs (Intel Xeon).", "r²SCAN+rVV10 single point with independent-particle optics (80 atoms, 24 k-points, 1 k-point for the optics, 103 empty bands): 52 s on 16 vCPUs (Intel Xeon).", "Together these used 1.7 vCPU-hours."]}}